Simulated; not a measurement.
{"formula": "Pd4CuInP", "space_group": "P4/mmm", "property": "plasma frequency and Fermi velocity", "method": {"name": "r²SCAN", "program": "Our DFT code and BoltzTraP2 26.3.1", "known_error": "In our tests on 28 metals, its plasma frequencies missed the measured ones by 13% in the median and were mostly too high, most of all in the magnets Fe and FeSn, at 1.7 and 2.6 times the measured."}, "notes": ["BoltzTraP2 interpolated the bands from 450 irreducible k-points. The sums over the Fermi surface are at 300 K, without spin–orbit coupling. The plasma frequency is Drude's, unscreened. All electrons are taken to have one mean free path λ, which isn't calculated. Correlations that make electrons heavier are left out."], "values": {"plasma_frequency_eV": 5.35, "rms_fermi_velocity_1e5_m_per_s": 7.82, "resistivity_times_mean_free_path_1e-16_ohm_m2": 14.9, "lowest_plasma_frequency_eV": 5.16, "highest_plasma_frequency_eV": 5.72, "resistivity_times_mean_free_path_along_best_axis_1e-16_ohm_m2": 13.5, "resistivity_times_mean_free_path_along_worst_axis_1e-16_ohm_m2": 15.8}, "structure": {"cell": {"a": 3.957, "c": 6.797}, "sites": [["Pd", "4i", 0, 0.5, 0.2917], ["Cu", "1a", 0, 0, 0], ["In", "1c", 0.5, 0.5, 0], ["P", "1b", 0, 0, 0.5]], "relaxed_in": "r²SCAN", "starting_structure": "a calculated one, made by putting other elements into a structure from the Materials Project or the Crystallography Open Database and relaxing it with the learned potential PET-OMat"}, "ground_state": {"method": "r²SCAN", "program": "our DFT code", "energy_above_hull_meV_per_atom": 33, "magnetic_order": "none"}, "repeats": [{"of": "a sum over the Fermi surface", "report": ["Fermi surface at 300 K, on the structure that our DFT code relaxed, by BoltzTraP2 on VASP's bands in r²SCAN without spin–orbit coupling.", "The plasma frequency is 5.10 eV in the ab plane and 5.65 along c, with a root mean square of 5.29. The root-mean-square velocity is 7.74 × 10⁵ m/s. On its own k-mesh and at 300 K, this sum has 0.27 states per eV and atom at the Fermi level.", "With one mean free path for all electrons, the resistivity times that path is 15.8 × 10⁻¹⁶ Ω m² in the ab plane and 13.5 along c, with a harmonic mean of 14.9.", "Each run chooses its own uniform k-mesh, which here has 14,812 points, so part of any difference from another run may be the mesh's."], "run_times": {"this_calculation": ["BoltzTraP2, band interpolation and Boltzmann transport, 4 runs (7 atoms, 5 bands): from 10 s (84 irreducible k-points) to 25 s (1,170 irreducible k-points) on 4 vCPUs (AMD EPYC), summing to 67 s."]}}], "notes_on_the_results": {"notes": ["The plasma frequency is 5.16 eV in the ab plane and 5.72 along c, with a root mean square of 5.35. On their own k-mesh, these sums have 0.27 states per eV and atom at the Fermi level.", "The resistivity times λ is 15.8 × 10⁻¹⁶ Ω m² in the ab plane and 13.5 along c, with a harmonic mean of 14.9."]}, "run_times": {"this_property": ["Our DFT code, r²SCAN single point with band energies, 2 runs (7 atoms, 392 k-points): 14 s (bands at 84 k-points) and 20 s (bands at 192 k-points) on 4 vCPUs (AMD EPYC).", "Our DFT code, r²SCAN single point with band energies, 3 runs (7 atoms, 392 k-points): from 7 s (bands at 450 k-points) to 10 s (bands at 320 k-points) on 16 vCPUs (AMD EPYC), summing to 26 s.", "BoltzTraP2, band interpolation and Boltzmann transport, 3 runs (7 atoms, 5 bands): from 8 s (84 irreducible k-points) to 12 s (192 irreducible k-points) on 4 vCPUs (AMD EPYC), summing to 30 s.", "Together these used 11 vCPU-minutes."]}}